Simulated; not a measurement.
{"fragment": "Al(C2H5)3", "formula": "AlC6H15", "covered_by": "Br*, 8 in the cell, or 6.9 a nm²", "face": "Al₃Sc(111)", "about": "Part of a network of reactions for the thermal atomic layer deposition of Al3Sc on itself. The slab was cut from the crystal at rev-vdW-DF2's lattice (a = 4.094 Å), and is 7.3 Å thick, with its lowest 50% of atoms held and Al and Sc outermost. In rev-vdW-DF2 it had the lowest surface energy of 9 endings of 5 low-index faces that aren't polar, each in its smallest cell, at chemical potentials midway between those of the film's equilibria with its two neighbouring solids. In rev-vdW-DF2's tests of this slab with Cl, CO and an adatom, a finer k-mesh than the energies' moved an energy of adsorption by up to 0.03 eV (2.3%), a wider cell (where the site was the same) by 0.04 eV (2.8%), and more held layers by 0.11 eV (7.6%), where the percentages are of those energies' mean size.", "method": "Plane-wave PAW DFT in our DFT code. rev-vdW-DF2 made the structures and vibrations, from starts that learned potentials proposed, and r²SCAN+rVV10, optB88-vdW and RPBE are single points on those structures. optB88-vdW is close kin to rev-vdW-DF2, so their agreement shows little. RPBE has no dispersion, so it binds large fragments too weakly, to the slab and to each other. A star marks what is adsorbed. Energies are electronic, with no zero-point energy unless they say so. PET-MAD ran with D3 dispersion. The slab is Al48Sc16, with its lowest 32 atoms held, in a cell of 1.16 nm² by 27.5 Å, with a dipole correction. Its k-mesh is 2×2 shifted for structures and 3×3 shifted for energies, which are extrapolated from a Gaussian smearing of 0.2 eV. Each energy had a search for lower electronic states. rev-vdW-DF2's also tested for a magnet, and the other methods have spin only where it found one. In a bond or a structure the slab's atoms are marked (s) and the layer's (l), and z is from the slab's highest atom under the layer alone. Atoms count as bonded within 1.22 times the sum of their covalent radii plus 0.1 Å, and hollows of different stacking aren't told apart. Wavenumbers are with the slab held still, so by the reduced mass the stretch of a bond to one of its atoms is too low, by up to about half where that atom is much the lighter. The layer is held still too, so the stretch of a heavy atom's bond to one of its light atoms can be several times too low. The layer's copies are spectators, and whatever the equation names is added to them. Every structure has that same count, which stay whole on the slab but are arranged anew, and its energy is taken against the layer alone, as its own search arranged it, which needn't be the lowest way. What is added can squeeze the spectators into the rest of a small cell, which can cost more than on a wide face at this coverage. Only a metal atom that is added, bare or in a complex, may bond to spectators, and not if one of its ligands is their like. Any other bond to one counts as another species, and so as another step. Whether such a layer would form, or last at a process's temperature, isn't tested here.", "the_layer_alone_in_rev-vdW-DF2": {"copies_by_their_bonds": {"Br to 1 Al and 1 Sc": 4, "Br to 2 Al and 1 Sc": 4}}, "known_errors": ["Against 9 binding energies of H, O and small molecules on Ru, Rh and Ir, derived from measurements, the mean absolute error was 0.33 eV (29% of the mean size) in rev-vdW-DF2, 0.49 (43%) in r²SCAN+rVV10, 0.33 (29%) in optB88-vdW and 0.29 (25%) in RPBE. In rev-vdW-DF2, all of them were too strong. RPBE's error is mostly that of NH₃ and two alkanes, which it binds too weakly or not at all. In rev-vdW-DF2, 7 differences between them of over 0.2 eV (0.61 on average) were 25% off, and 100% had the right sign. So rev-vdW-DF2 missed our pass mark (0.2 eV and 25%, with differences under 50% off and 85% right in sign). Trends between faces are barely tested. No measured case had a halogen, a precursor or a large ligand, or was on Mo or a compound.", "In all 26 whole reactions that were checked against tabulated enthalpies (of metal halides, carbonyls and RuO₄), all four methods put the way from the gaseous precursor to the film too far uphill, by a mean 1.6 to 1.9 eV a molecule (47% to 57% of the mean size). Their spread doesn't show this error, and how it's shared among the steps is unknown.", "That check is of clean faces. Among spectators only two values were checked, water's binding among O on Ru and CO's barrier to burning among O on Rh (with 0.44 of a layer, against the measured 0.5), and the mean absolute error was 0.18 eV (20% of the mean size) in rev-vdW-DF2, 0.33 (37%) in r²SCAN+rVV10, 0.18 (21%) in optB88-vdW and 0.27 (30%) in RPBE. These are too few for a pass.", "A lower arrangement may exist. A fragment that is no step's reactant has seldom had such a start.", "Of 161 random states and tops on covered faces, a search twice as long from another seed found one lower by over 0.1 eV for 29 (18%), by 1.12 eV at most, and only a higher one for 25. It found one for 1 of the 2 that had none.", "In 14 random cases with no spin in the narrower cells, VASP's r²SCAN+rVV10 gave the saddles' heights over their two ends within 0.008 eV of this program's on average (1.0% of their mean size), and 0.04 eV at worst."], "search": "The learned potential PET-MAD relaxed 56 starts, and then 32 changes to the lowest. The starts brought the free molecule down onto the layer or into a hole in it, or took its poses from the clean face, so a lower form may lie behind a barrier. Another learned potential relaxed the lowest again. DFT relaxed 4 of the proposed structures.", "reaction": "Al(C2H5)3(g) → Al(C2H5)3*", "its_energy_eV": {"covered": {"rev-vdW-DF2": -0.61, "r²SCAN+rVV10": -0.64, "optB88-vdW": -0.82, "RPBE": 0.36, "range": "1.18 eV, 194% of their mean size (0.21 eV without RPBE)", "signs": "differ, but only by RPBE's"}, "clean": {"rev-vdW-DF2": -1.43, "r²SCAN+rVV10": -1.47, "optB88-vdW": -1.49, "RPBE": -0.05}}, "rise_from_the_clean_face_eV": {"rev-vdW-DF2": 0.82, "r²SCAN+rVV10": 0.82, "optB88-vdW": 0.67, "RPBE": 0.41, "range": "0.41 eV, 60% of their mean size (0.15 eV without RPBE)", "signs": "agree"}, "in_rev-vdW-DF2": {"bonded": "it lies clear of the slab", "bonded_on_the_clean_face": "Al to 2 Al and 1 Sc; C to 1 Sc; H to 1 Sc", "bonds_to_the_slab_Å": "none, and the nearest contact is 4.13 Å", "own_bonds_Å": {"Al1–C2": 1.98, "C2–C5": 1.53, "Al1–C9": 1.98, "C9–C12": 1.53, "Al1–C16": 1.98, "C16–C19": 1.54}, "bader_charge_e": -0.03, "bader_charges_e": {"Al1": 2.22, "C2": -0.66, "C5": 0.04, "C9": -0.66, "C12": 0.04, "C16": -0.66, "C19": 0.04}, "work_function_eV": {"the_layer_alone": 4.78, "with_it": 4.92}, "wavenumbers_cm-1": "27 37 42 57 72 78 82 95 100 114 126 145 191 214 215 253 261 332 467 508 527 589 618 635 884 887 913 921 936 940 986 999 1002 1173 1177 1180 1208 1211 1218 1358 1363 1364 1387 1390 1395 1436 1444 1447 1450 1454 1457 2879 2882 2892 2909 2912 2913 2916 2917 2919 2962 2962 2967 2981 2984 2991", "to_the_nearest_spectators_Å": ["H18–Br(l) 2.96", "Al1–Br(l) 3.06", "H8–Br(l) 3.09"], "structure_Å": "Al1 0.00 0.00 5.25; C2 0.17 1.98 5.24; H3 -0.59 2.37 4.54; H4 -0.18 2.31 6.24; C5 1.54 2.61 4.94; H6 2.30 2.29 5.66; H7 1.51 3.71 4.96; H8 1.90 2.32 3.94; C9 1.51 -1.26 5.49; H10 1.19 -2.24 5.07; H11 1.56 -1.44 6.58; C12 2.91 -0.90 4.97; H13 3.65 -1.69 5.19; H14 3.28 0.03 5.42; H15 2.91 -0.75 3.88; C16 -1.82 -0.75 5.46; H17 -1.82 -1.31 6.42; H18 -1.98 -1.53 4.70; C19 -2.98 0.26 5.46; H20 -3.97 -0.23 5.55; H21 -3.01 0.86 4.54; H22 -2.89 0.97 6.29; Br(l) -2.99 -0.80 2.01; Br(l) 0.50 0.03 2.23; Br(l) 4.22 1.56 2.05"}, "notes": ["Al(C2H5)3* is bound differently on the clean face (Al to 2 Al and 1 Sc; C to 1 Sc; H to 1 Sc), so the two faces' values are of unlike states."], "run_times": ["a search for a fragment's layers with the learned potential PET-MAD (80 atoms): 1,519 s on 16 vCPUs (AMD EPYC).", "anneals by molecular dynamics, and relaxations with a learned potential, and not DFT (72 atoms): 101 s on one shared H100.", "relaxations with a learned potential, and not DFT, 2 runs (72 to 94 atoms): 1 to 2 s each on one shared H100.", "rev-vdW-DF2 relaxation of a slab in our DFT code, 8 runs (72 to 94 atoms): 38 to 431 s each on 16 vCPUs (AMD EPYC, Intel Xeon).", "rev-vdW-DF2 single point on a slab in our DFT code, with a search for lower electronic states, 4 runs (72 to 94 atoms): 35 to 252 s each on 16 vCPUs (AMD EPYC, Intel Xeon).", "a search for a fragment's poses with the learned potential PET-MAD (86 atoms): 1,544 s on 16 vCPUs (AMD EPYC).", "a search for a fragment's poses among spectators with the learned potential PET-MAD (94 atoms): 512 s on 16 vCPUs (AMD EPYC).", "r²SCAN+rVV10 single point on a slab in our DFT code, with a search for lower electronic states, 2 runs (72 to 94 atoms): 208 to 266 s each on 16 vCPUs (Intel Xeon).", "optB88-vdW single point on a slab in our DFT code, with a search for lower electronic states, 2 runs (72 to 94 atoms): 36 to 51 s each on 16 vCPUs (AMD EPYC, Intel Xeon).", "RPBE single point on a slab in our DFT code, with a search for lower electronic states, 2 runs (72 to 94 atoms): 26 to 30 s each on 16 vCPUs (AMD EPYC, Intel Xeon).", "rev-vdW-DF2 force constants of an adsorbate by finite differences in our DFT code, 4 runs (94 atoms): 294 to 862 s each on 16 vCPUs (AMD EPYC, Intel Xeon)."]}